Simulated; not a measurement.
{"formula": "MgMoO4", "space_group": "P2/c", "property": "point defect", "of": {"defect": "interstitial O"}, "method": {"name": "r²SCAN supercell at one k-point, searched from several starting structures in PBEsol, relaxed in VASP, given its energies by single points in our DFT code, corrected for its size, and set against HSE06's band edges", "program": "VASP 6.6.1 for the supercells' structures, with our DFT code for their energies, our DFT code for the band edges and the permittivity, and pydefect 0.10.1 for the correction", "known_error": "This sort of defect wasn't checked systematically, but donors' levels deeper than 0.1 eV were 0.4 eV from measured ones on average, and anion vacancies' 0.6 eV; formation energies were 0.5 eV off for Schottky and Frenkel pairs, nearly all in halides, and a like calculation of neutral oxygen vacancies was 0.8 eV off. All those tests but the oxygen vacancies' had VASP's energies for the supercells, and not our DFT code's. The cells weren't relaxed again in our DFT code, which would usually change the energies only slightly. A capture's relaxation and emission peak are more sensitive to that."}, "notes": ["Charges from +2 to −2 were calculated, in a supercell of 96 atoms whose images lie 11.0 Å apart. There, at one mean-value k-point, away from Γ, VASP relaxed 16 defect structures with PBEsol, and then, with r²SCAN, the best at each charge that the defect held. A relaxation stops, often at its first step in the second functional, once it is predicted to gain under 4 meV more in the first or 8 meV in the second, and that gain is counted. One that runs out of steps may have up to 50 meV left. The size correction (after Kumagai and Oba) uses a static permittivity of 11.3 to 19.8 by axis.", "O₂ is taken as no richer than at 1000 K and 1 bar, and all else is at 0 K.", "Each charge's spin was chosen at a k-point that splits degenerate levels, and in PBEsol unless another came close there, so a higher one may be the true one. Only its likeliest places were calculated, so a lower one may have been missed. Only the nearest neighbours are listed, so longer bonds may be left out. In such a compound of Mo, HSE06's gap may be too wide as well as too narrow, and the levels' depths err with it. The edges' error also passes into the formation energies of charged states, and of those with a shallow or localised carrier.", "The remaining notes are on the crystal's structure and ground state.", "The gap in r²SCAN is typically 20 to 30% too narrow, by our tests."], "caution": "Some of these results are doubtful; see the notes after them.", "values": {"host_band_gap_eV": 3.95, "stable_charges": [2, 1, 0, -2], "transition_levels": [{"charges": "+2/+1", "above_valence_band_eV": 1.09, "below_conduction_band_eV": 2.85}, {"charges": "+1/0", "above_valence_band_eV": 1.6, "below_conduction_band_eV": 2.35}, {"charges": "0/-2", "above_valence_band_eV": 3.26, "below_conduction_band_eV": 0.69}], "formation_energy_with_fermi_level_at_valence_band_top_eV": {"+2": 0.52, "+1": 1.61, "0": 3.21, "-1": 6.83, "-2": 9.73}, "formation_energy_with_fermi_level_in_mid_gap_eV": 3.21, "growth_for_these_energies": {"favours_the_defect": "most", "chemical_potentials_from_elements_at_0_K_eV": {"O": -1.1}, "in_equilibrium_with": ["O₂ gas at 1000 K and 1 bar"]}, "opposite_growth": {"chemical_potentials_from_elements_at_0_K_eV": {"O": -2.39}, "in_equilibrium_with": ["solid MgO from the Materials Project", "solid Mg₂Mo₃O₈ from our own calculations"], "adds_to_formation_energy_eV": 1.29}, "unpaired_electrons": {"+2": 0, "+1": 1, "0": 0, "-2": 0}, "capture_of_a_carrier": {"charge_before": 1, "captures": "electron", "zero_phonon_line_eV": 2.35, "relaxation_energy_eV": 1.28, "mean_phonon_energy_meV": 70, "huang_rhys_factor": 18.3, "classical_barrier_to_nonradiative_capture_eV": 0.22, "emission_peak_if_radiative_eV": 1.07, "emission_width_at_300_K_eV": 0.75}}, "structure": {"cell": {"a": 4.691, "b": 5.701, "c": 4.884, "beta": 89.98}, "sites": [["Mg", "2e", 0, 0.177, 0.25], ["Mo", "2f", 0.5, 0.6895, 0.25], ["O", "4g", 0.2438, 0.1217, 0.5975], ["O", "4g", 0.2836, 0.3931, 0.0591]], "relaxed_in": "r²SCAN", "starting_structure": "a calculated one from the Materials Cloud three-dimensional crystals database, as copied in the data set Massive Atomic Diversity"}, "ground_state": {"method": "r²SCAN", "program": "our DFT code", "energy_above_hull_meV_per_atom": 6, "magnetic_order": "none"}, "notes_on_the_results": {"notes": ["Aligned by the mean electrostatic potential, HSE06's valence-band top lies 0.74 eV below r²SCAN's, and its conduction-band bottom 0.29 eV above r²SCAN's, whose gap is 2.91 eV with the supercell's settings. Unless it is said below, a deep level stays put while those edges move, so its depth changes by that edge's shift.", "The formation energies and levels are from single points in our DFT code with r²SCAN, at the same k-point, on the structures that VASP relaxed: the perfect cell's and the defect's at charges of +2, +1, 0, −1 and −2, and also as the trapped hole distorts it. The elements' energies are our DFT code's too, as the chemical potentials are. The structures, the spins, the orbitals that decide which states count and the relaxation that follows a capture are VASP's. So are r²SCAN's own gap and band edges above, and the energy by which the perfect crystal traps a carrier, which therefore compares only roughly with the energies here.", "The level (0/−2) takes more than one electron at once (negative U), and there the charge −1 lies 0.36 eV higher.", "At a charge of −2, it has 2 Mo at 1.99 to 2.14 Å, 2 Mg at 2.13 to 2.19 Å and 4 O at 2.16 to 2.40 Å, and one O atom has moved 0.9 Å away from it. At a charge of 0, it has 1 O at 1.46 Å, and one O atom has moved 0.8 Å away from it. At a charge of +1, with one unpaired electron and 82% of the atoms' spin on two O, it has 1 O at 1.33 Å. At a charge of +2, it has 2 O at 1.42 to 1.51 Å.", "From its element at 0 K, whatever else that would form, it costs 1.10 eV less.", "At a charge of +1 the defect can capture an electron from the conduction-band bottom, which frees 2.35 eV. The atoms then move, by 3.0 amu^½ Å in mass-weighted distance, and give 1.28 eV to phonons, so the emission peaks at 1.07 eV. Of that relaxation, 0.30 eV is the correction for the cell's size, mostly for the ions' polarisation beyond it. The motion and its forces are only those within the cell. By the forces that set off that motion, the phonons' mean energy is 70 meV, and so the Huang–Rhys factor is 18. That makes the band 0.70 eV wide at half its height in the cold, and 0.75 eV at 300 K. The two states' parabolas cross 0.22 eV up, which is the classical barrier to capture without light. Any error in HSE06's gap passes into these energies. Stiff modes rule the phonons' mean energy, so the Huang–Rhys factor is a lower bound. The electron is taken from its band's edge, though by this method it first traps itself in this crystal, by 0.29 eV, which would lower the zero-phonon line by as much. In our tests in GaN, this method's emission peaks were 0.15 to 0.9 eV too low.", "The remaining notes are on the crystal's structure and ground state.", "The crystal lies 6 meV per atom above another structure of this formula, a measured one (COD 2300504) in space group C2/m."]}, "run_times": {"this_property": ["Our DFT code, r²SCAN single point, 8 runs: from 7 s (12 atoms, 72 k-points) to 2.8 min (97 atoms, 1 k-point, spin-polarised, charged cell) on 4 vCPUs, summing to 16 min.", "Our DFT code, HSE06 single point with band energies (12 atoms, 72 k-points, bands at 5 k-points): 58 s on 16 vCPUs (AMD EPYC).", "Our DFT code, r²SCAN single point with band energies, 2 runs (12 atoms, 160 k-points): 9 s (bands at 18 k-points) and 10 s (bands at 4 k-points) on 4 vCPUs.", "Our DFT code, r²SCAN DFPT Γ-point phonons, permittivity and Born charges with their ground state (12 atoms, 108 k-points, further k-points of its own for the field's response): 21 s on 16 vCPUs (Intel Xeon).", "pydefect, finite-size charge corrections, 24 runs: 2 to 5 s each on 4 vCPUs, summing to 77 s.", "Its runs, timed or not, include those on the perfect crystal, and any on an element, but not those behind its hull of competing phases."]}}